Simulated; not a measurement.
{"formula": "SrCaZr2O6", "space_group": "Cmmm", "property": "band gap under pressure", "method": {"name": "r²SCAN, from cells of slightly less and more volume with the shape and atoms relaxed, at 0 K", "program": "dft", "known_error": "In our tests of r²SCAN on nine mostly stiff crystals without moments, the gap's dE/d ln V was on average 1.0 eV from the measured one and its dE/dP 7 meV per GPa, though a soft crystal's error per GPa can be many times that."}, "notes": ["The remaining notes are on the crystal's structure and ground state.", "The gap in r²SCAN is typically 20 to 30% too narrow, by our tests."], "caution": "Some of these results are doubtful; see the notes after them.", "values": {"gap_slope_with_pressure_meV_per_GPa": 11.2, "gap_slope_with_log_volume_eV": -1.75, "least_direct_gap_slope_with_log_volume_eV": 0.21, "hydrostatic_bulk_modulus_GPa": 157}, "structure": {"cell": {"a": 8.048, "b": 8.118, "c": 4.16}, "sites": [["Sr", "2a", 0, 0, 0], ["Ca", "2b", 0.5, 0, 0], ["Zr", "4f", 0.25, 0.25, 0.5], ["O", "4e", 0.25, 0.25, 0], ["O", "4h", 0.3187, 0, 0.5], ["O", "4j", 0, 0.1853, 0.5]], "relaxed_in": "r²SCAN", "starting_structure": "a calculated one from the Alexandria database"}, "ground_state": {"method": "r²SCAN", "program": "dft", "energy_above_hull_meV_per_atom": 56, "band_gap_eV": 3.84, "magnetic_order": "none"}, "notes_on_the_results": {"notes": ["With 2% less and more volume (steps of 0.02 in ln V), and the shape and atoms relaxed, the pressure changes by +3.26 and −3.00 GPa, which is a bulk modulus of 157 GPa. Each 1% of volume changes a by 0.38%, b by 0.40% and c by 0.21%.", "The r²SCAN gap changes by +34 meV when squeezed and by −36 meV when stretched, so dE/d ln V is −1.75 eV and dE/dP is 11.2 meV per GPa.", "The least direct gap changes by −6 meV when squeezed and by +2 meV when stretched, so its dE/d ln V is 0.21 eV and its dE/dP is −1.3 meV per GPa. The two sides differ, so that slope is rough.", "A slope of under 1 eV in the volume is within the method's error, so even its sign is unsure."]}, "run_times": {"this_property": ["r²SCAN relaxation in a fixed cell, 6 runs (10 atoms, 300 k-points): from 6 s to 10 s (both of those: 2 steps) on 16 vCPUs, summing to 47 s.", "r²SCAN single point with band energies, 3 runs (10 atoms, 64 k-points, bands at 33 k-points): 5 s each on 4 vCPUs (AMD EPYC), summing to 15 s.", "Together these used 14 vCPU-minutes."]}}